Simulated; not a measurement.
{"title": "H* + H* → H₂(g), at neighbouring atoms of two dimers in one row (Ge–H and Ge–H) on Ge(001)-2×1, strained by +1.5% in its plane", "sort": "recombinative desorption", "process": "epitaxy on Ge from the vapour, or its doping, pretreatment or contamination", "equation": "H* + H* → H₂(g)", "surface": "Ge(001)-2×1, strained by +1.5% in its plane: rows of dimers, eight to a cell. It is clean but for the reacting site. The site is neighbouring atoms of two dimers in one row (Ge and Ge), which each bear H. In the equation, * marks a group on the surface.", "series": [{"series": "recombinative desorption, as the strain changes (reaction: H* + H* → H₂(g); crystal: Ge; face: (001)-2×1; cover of the other sites: none; at neighbouring atoms of two dimers in one row (Ge–H and Ge–H))", "what_changes": "the strain", "here": "strained by +1.5% in its plane"}, {"series": "recombinative desorption, as the crystal changes (reaction: H* + H* → H₂(g); face: (001)-2×1; cover of the other sites: none; site: neighbouring atoms of two dimers in one row; strain: strained by +1.5% in its plane)", "what_changes": "the crystal", "here": "Ge, at neighbouring atoms of two dimers in one row (Ge–H and Ge–H)"}, {"series": "recombinative desorption, as the site changes (reaction: H* + H* → H₂(g); crystal: Ge; face: (001)-2×1; cover of the other sites: none; strain: strained by +1.5% in its plane)", "what_changes": "the site", "here": "at neighbouring atoms of two dimers in one row (Ge–H and Ge–H)"}, {"series": "recombinative desorption, as the reaction changes (crystal: Ge; face: (001)-2×1; cover of the other sites: none; site: neighbouring atoms of two dimers in one row; strain: strained by +1.5% in its plane)", "what_changes": "the reaction", "here": "H* + H* → H₂(g), at neighbouring atoms of two dimers in one row (Ge–H and Ge–H)"}, {"series": "recombinative desorption, as the cover of the other sites changes (reaction: H* + H* → H₂(g); crystal: Ge; face: (001)-2×1; strain: strained by +1.5% in its plane; at neighbouring atoms of two dimers in one row (Ge–H and Ge–H))", "what_changes": "the cover of the other sites", "here": "none"}], "method": {"slab": "The slab has 7 atomic layers, and was built, before its strain, at the bulk's r²SCAN+rVV10 lattice constants. Its lowest two layers are held, as is the underside's ending of H. The top's reconstruction and cover were chosen, and weren't tested against others. For this record DFT relaxed all but the 64 held atoms of the slab's 146 (Ge₁₁₂H₃₄), in a periodic cell of 16.24 by 16.24 Å at 90° (2.64 nm²) that is 25 Å high.", "dft": "Plane-wave PAW DFT in our DFT code, with a cutoff of 510 eV (around which the plane waves fade out), the single k-point (0.25, 0.25), Gaussian smearing of 0.02 eV and a dipole correction. Each gas is one molecule in a box, at the same cutoff. Structures were converged on r²SCAN+rVV10's own forces, to 0.03 eV/Å unless a doubt says otherwise, by our optimiser, in which a learned potential only chooses the next point. Each energy is then a single point with a search for lower electronic states, magnetic ones included. The values in HSE06-D3(BJ), rev-vdW-DF2 and RPBE are such single points on r²SCAN+rVV10's structures, and not those methods' own minima or saddles. RPBE has no dispersion term, so can put a state that dispersion binds, as it does a large adsorbed molecule, far too high.", "search": "Paths were searched with the potential PET-MAD (PET-MAD-S 1.6, learned from r²SCAN without spin), with D3(BJ) added. From 1 choice of reacting atoms it relaxed 95 poses with the bonds half made, tried to climb from 1 of them to saddles, and drove the bonds from 10 other starts, and found 11 paths, repeats included. One of the lowest paths was then tried in DFT. Each saddle has a negative curvature in DFT, and was followed down on both sides. A lower path, or another reaction altogether, may exist.", "zero_point_terms": "They are harmonic, from the vibrations of 9 atoms at and around the reacting bonds, with all the others held. Each is for r²SCAN+rVV10's own states, and needn't suit a method whose value is between others."}, "known_errors": ["This sort of step missed our check against measurements. Against 6 measured barriers to the desorption of H₂ from Si, Ge and diamond, and of HCl and HBr from Ge, with zero-point terms added and the lowest of our mechanisms for each, r²SCAN+rVV10 was off by 0.33 eV on average (15% of their mean size), and too high in 4. On the same structures the error was 0.34 eV (15%) in HSE06-D3(BJ), 0.43 eV (19%) in rev-vdW-DF2, 0.49 eV (21%) in RPBE. Of 8 differences over 0.3 eV between those cases, r²SCAN+rVV10 had the right sign in 8, and was off by 0.63 eV (39%) on average. Most of the references rest on desorption peaks with an assumed prefactor, and are uncertain by about 15%. The largest misses, on diamond, are each for one mechanism. ", "In 94 random steps of this kind, a second search with two to four times the tries found a path more than 0.1 eV lower, or one with no barrier, in 6, where barriers averaged 1.0 eV. Six slower ones hadn't ended, and neither search can find a mechanism that wasn't among its routes.", "On our structures, mostly of non-metals, VASP's single points repeated 133 of r²SCAN+rVV10's barriers to 0.008 eV on average (1% of their mean size), and 159 reaction energies to 0.012 eV (1%). A finer k-mesh moved such values by under 0.01 eV on average (under 1%), and by 0.17 eV at most.", "Energies are electronic ones, extrapolated to no smearing, with no zero-point, thermal or entropy terms and no spin–orbit coupling. They hold for this slab and coverage, and the slab's size wasn't varied for this case."], "reacting_bonds": {"site_and_mechanism": "the two groups join and leave", "bonds_to_form": ["H145–H146"], "bonds_to_break": ["Ge11–H145", "Ge15–H146"]}, "outcome": "One saddle was found on the path.", "values": [{"quantity": "barrier", "definition": "The energy of the saddle less that of the surface before the step.", "eV": {"r²SCAN+rVV10": 1.58, "HSE06-D3(BJ)": 1.66, "rev-vdW-DF2": 1.3, "RPBE": 1.35}, "agreement": "The slab's 3 methods with dispersion span 0.36 eV, or 23% of r²SCAN+rVV10's value.", "zero_point_term_to_add_eV": {"r²SCAN+rVV10": -0.12}}, {"quantity": "reverse barrier", "definition": "The energy of the saddle less that of the path's end.", "eV": {"r²SCAN+rVV10": 0.6, "HSE06-D3(BJ)": 0.77, "rev-vdW-DF2": 0.71, "RPBE": 0.83}, "agreement": "The slab's 3 methods with dispersion span 0.17 eV, or 28% of r²SCAN+rVV10's value.", "zero_point_term_to_add_eV": {"r²SCAN+rVV10": -0.03}}, {"quantity": "reaction energy", "definition": "The energy of the products apart less that of the surface before the step. It's negative where the step releases energy. The surface after is the lowest of 3 relaxed forms.", "eV": {"r²SCAN+rVV10": 1.04, "HSE06-D3(BJ)": 0.98, "rev-vdW-DF2": 0.65, "RPBE": 0.5}, "agreement": "The slab's 3 methods with dispersion agree on the sign, and span 0.39 eV, or 38% of r²SCAN+rVV10's value. RPBE, without dispersion, has the same sign as r²SCAN+rVV10.", "zero_point_term_to_add_eV": {"r²SCAN+rVV10": -0.13}}, {"quantity": "reaction energy before anything leaves", "definition": "The energy of the path's end less that of the surface before the step.", "eV": {"r²SCAN+rVV10": 0.98, "HSE06-D3(BJ)": 0.89, "rev-vdW-DF2": 0.59, "RPBE": 0.52}, "agreement": "The slab's 3 methods with dispersion agree on the sign, and span 0.39 eV, or 40% of r²SCAN+rVV10's value. RPBE, without dispersion, has the same sign as r²SCAN+rVV10.", "zero_point_term_to_add_eV": {"r²SCAN+rVV10": -0.09}}, {"quantity": "desorption energy of what leaves", "definition": "The energy of the products apart less that of the path's end. It includes the surface's relaxation afterwards, and no barrier to it was searched for.", "eV": {"r²SCAN+rVV10": 0.06, "HSE06-D3(BJ)": 0.09, "rev-vdW-DF2": 0.06, "RPBE": -0.02}, "agreement": "The slab's 3 methods with dispersion agree on the sign, and span 0.03 eV.", "zero_point_term_to_add_eV": {"r²SCAN+rVV10": -0.04}}], "rate_constants": {"about": "log₁₀ of rates in s⁻¹ over one saddle at one site, by harmonic transition-state theory. Each takes its method's energies, and r²SCAN+rVV10's quantum vibrations of the atoms that the zero-point terms cover, with those under 50 cm⁻¹ raised to that. The spread is that of the methods with dispersion. It isn't the whole error, since tunnelling, other paths, anharmonic motion and the other atoms' entropy are left out. None is given where a barrier is too low for the theory, or from a molecule that the method binds by under 3kT. They haven't been checked against measurements, and aren't rates of growth or etching.", "tables": [{"of": "From the surface before the step over the saddle.", "rates": [{"celsius": 300, "log10_per_second": {"r²SCAN+rVV10": 0.2, "HSE06-D3(BJ)": -0.5, "rev-vdW-DF2": 2.6, "RPBE": 2.3}, "spread_in_decades": 3.1}, {"celsius": 400, "log10_per_second": {"r²SCAN+rVV10": 2.2, "HSE06-D3(BJ)": 1.6, "rev-vdW-DF2": 4.2, "RPBE": 3.9}, "spread_in_decades": 2.6}, {"celsius": 500, "log10_per_second": {"r²SCAN+rVV10": 3.6, "HSE06-D3(BJ)": 3.1, "rev-vdW-DF2": 5.4, "RPBE": 5.1}, "spread_in_decades": 2.3}]}]}, "states": {"about": "All of these are r²SCAN+rVV10's, unless a key names another method. An atom's number is its place in the cell, and a bonded neighbour is any atom within about 1.3 times the sum of the covalent radii, which at a saddle can be a mere contact. Energies count from the surface before the step, with any arriving gas far away. An imaginary wavenumber is from DFT's curvature along a direction that the optimiser's model gave, so its size is a lower limit. Stiff vibrations are the harmonic ones above 1300 cm⁻¹, of the atoms around the reacting bonds alone. Bader's charges are left out where their basins were doubtful, and on a slab with covalent bonds between like atoms, where their signs can mislead. Löwdin's are on another scale, and are too positive by the electrons that their orbitals miss, as their mean shows. A slab's gap and edges are those of the whole thin slab at its k-points, surface states and underside included, so they aren't the material's own. Those points omit Γ, so they can overstate even the slab's gap, and serve only to compare states. Where a molecule has no bound empty level, its LUMO is a state of its box. The dipole is the whole cell's, and is positive where its positive end is on top.", "in_order": [{"state": "the surface before the step", "is": "a minimum", "energy_eV": 0.0, "lengths_Å": {"H145–H146": 4.1, "Ge11–H145": 1.55, "Ge15–H146": 1.54}, "stiff_vibrations_per_cm": [2021, 2048], "bonded_neighbours_Å": {"Ge11": "H145 1.55, Ge27 2.47, Ge23 2.48, Ge12 2.58", "Ge15": "H146 1.54, Ge31 2.47, Ge27 2.47, Ge16 2.51", "H145": "Ge11 1.55", "H146": "Ge15 1.54"}, "loewdin_charges_e": {"Ge11": 0.07, "Ge15": 0.1, "H145": -0.03, "H146": -0.01, "mean of all atoms": 0.03}, "gap_eV": {"r²SCAN+rVV10": 0.64, "HSE06-D3(BJ)": 0.97}, "band_edges_from_the_vacuum_eV": {"r²SCAN+rVV10": {"highest_filled": -5.12, "lowest_empty": -4.48}, "HSE06-D3(BJ)": {"highest_filled": -5.2, "lowest_empty": -4.23}}, "dipole_e_Å": -0.09}, {"state": "the path's start", "is": "a minimum", "energy_eV": 0.0, "lengths_Å": {"H145–H146": 4.09, "Ge11–H145": 1.55, "Ge15–H146": 1.54}}, {"state": "the saddle", "is": "a saddle", "energy_eV": 1.58, "lengths_Å": {"H145–H146": 1.07, "Ge11–H145": 1.82, "Ge15–H146": 1.83}, "angles_deg": {"Ge11–H145–H146": 132, "Ge15–H146–H145": 136}, "imaginary_wavenumber_per_cm": 1090, "bonded_neighbours_Å": {"Ge11": "H145 1.82, Ge27 2.44, Ge23 2.56, Ge12 2.60", "Ge15": "H146 1.83, Ge27 2.45, Ge16 2.51, Ge31 2.55", "H145": "Ge11 1.82", "H146": "Ge15 1.83"}, "loewdin_charges_e": {"Ge11": 0.07, "Ge15": 0.0, "H145": -0.02, "H146": 0.03, "mean of all atoms": 0.03}, "gap_eV": {"r²SCAN+rVV10": 0.64, "HSE06-D3(BJ)": 0.98}, "dipole_e_Å": -0.1}, {"state": "the path's end", "is": "a minimum", "energy_eV": 0.98, "lengths_Å": {"H145–H146": 0.75, "Ge11–H145": 3.02, "Ge15–H146": 4.06}, "stiff_vibrations_per_cm": [4372], "bonded_neighbours_Å": {"Ge11": "Ge23 2.46, Ge27 2.46, Ge12 2.54", "Ge15": "Ge16 2.54, Ge31 2.54, Ge27 2.54", "H145": "H146 0.75", "H146": "H145 0.75"}, "loewdin_charges_e": {"Ge11": 0.2, "Ge15": -0.1, "H145": 0.05, "H146": 0.04, "mean of all atoms": 0.03}, "gap_eV": {"r²SCAN+rVV10": 0.64, "HSE06-D3(BJ)": 0.98}, "dipole_e_Å": -0.07}, {"state": "the surface after the step", "is": "a minimum", "bonded_neighbours_Å": {"Ge11": "Ge12 2.54, Ge23 2.54, Ge27 2.54", "Ge15": "Ge27 2.46, Ge31 2.46, Ge16 2.54"}, "loewdin_charges_e": {"Ge11": -0.09, "Ge15": 0.2, "mean of all atoms": 0.03}, "gap_eV": {"r²SCAN+rVV10": 0.63, "HSE06-D3(BJ)": 0.97}, "band_edges_from_the_vacuum_eV": {"r²SCAN+rVV10": {"highest_filled": -5.13, "lowest_empty": -4.51}, "HSE06-D3(BJ)": {"highest_filled": -5.22, "lowest_empty": -4.25}}, "dipole_e_Å": -0.1}, {"state": "the leaving gas", "is": "a molecule of H₂", "lengths_Å": {"H145–H146": 0.74}, "stiff_vibrations_per_cm": [4427], "bonded_neighbours_Å": {"H145": "H146 0.74", "H146": "H145 0.74"}, "loewdin_charges_e": {"H145": 0.04, "H146": 0.04, "mean of all atoms": 0.04}, "homo_lumo_gap_eV": {"r²SCAN+rVV10": 10.91, "HSE06-D3(BJ)": 11.48}}]}, "structures": {"about": "Positions in Å of the reacting groups and the atoms that hold them, with the vacuum along +z. The slab is periodic in its plane, so two bonded atoms may be printed a cell apart. The minima and saddles are r²SCAN+rVV10's.", "the path's start": "Ge11 8.95 8.09 15.27; Ge12 11.50 8.12 15.68; Ge15 8.88 12.17 15.15; Ge16 11.36 12.17 14.79; Ge23 8.25 6.04 14.06; Ge27 8.21 10.08 14.00; Ge31 8.19 14.21 13.97; H145 8.25 8.14 16.65; H146 8.57 12.22 16.66", "the saddle": "Ge11 9.01 8.32 15.17; Ge12 11.56 8.17 15.67; Ge15 8.84 11.94 15.26; Ge16 11.30 12.13 14.77; Ge23 8.22 6.10 14.19; Ge27 8.26 10.13 13.71; Ge31 8.17 14.12 14.12; H145 8.62 9.53 16.47; H146 8.64 10.60 16.50", "the path's end": "Ge11 9.11 8.11 14.82; Ge12 11.52 8.12 15.64; Ge15 8.79 12.18 15.62; Ge16 11.19 12.18 14.80; Ge23 8.22 5.96 14.04; Ge27 8.22 10.27 14.04; Ge31 8.22 14.08 14.04; H145 8.09 7.94 17.66; H146 8.06 8.67 17.53"}, "run_times": ["relaxations with the learned potential PET-MAD and D3(BJ) (146 atoms): 68 s on 8 vCPUs (AMD EPYC).", "r²SCAN+rVV10 relaxation in our DFT code, with the learned potential PET-MAD choosing the steps, 8 runs (144 to 148 atoms): 70 to 622 s each on 16 vCPUs (AMD EPYC, Intel Xeon).", "r²SCAN+rVV10 single point in our DFT code, with a search for lower electronic states, 10 runs (144 to 146 atoms): 280 to 1,806 s each on 16 vCPUs (AMD EPYC, Intel Xeon).", "search for the step's paths with the learned potential PET-MAD and D3(BJ) (146 atoms): 547 s on 16 vCPUs (AMD EPYC).", "r²SCAN+rVV10 search for saddles and their ends in our DFT code, with the learned potential PET-MAD choosing the steps (146 atoms): 1,862 s on 16 vCPUs (AMD EPYC).", "r²SCAN+rVV10 relaxation of a molecule in our DFT code, with the learned potential PET-MAD choosing the steps (2 atoms): 62 s on 8 vCPUs (Intel Xeon).", "r²SCAN+rVV10 single point of a molecule in our DFT code, with a search for lower electronic states (2 atoms): 64 s on 8 vCPUs (Intel Xeon).", "rev-vdW-DF2 single point of a molecule in our DFT code, with a search for lower electronic states (2 atoms): 15 s on 8 vCPUs (AMD EPYC).", "RPBE single point of a molecule in our DFT code, with a search for lower electronic states (2 atoms): 10 s on 8 vCPUs (AMD EPYC).", "HSE06-D3(BJ) single point of a molecule in our DFT code, with a search for lower electronic states (2 atoms): 16 s on 8 vCPUs (AMD EPYC).", "rev-vdW-DF2 single point in our DFT code, with a search for lower electronic states (146 atoms): 218 s on 16 vCPUs (Intel Xeon).", "RPBE single point in our DFT code, with a search for lower electronic states (146 atoms): 300 s on 16 vCPUs (AMD EPYC 9755).", "a run of our DFT code that needed more memory, 2 runs (144 to 146 atoms): 1,043 to 1,393 s each on 16 vCPUs (AMD EPYC 9755, Intel Xeon).", "HSE06-D3(BJ) single point in our DFT code, with a search for lower electronic states (146 atoms): 731 s on 32 vCPUs (Intel Xeon).", "rev-vdW-DF2 single points on 3 structures in our DFT code, with a search for lower electronic states (146 atoms): 1,407 s on 16 vCPUs (Intel Xeon).", "RPBE single points on 3 structures in our DFT code, with a search for lower electronic states (146 atoms): 622 s on 16 vCPUs (Intel Xeon).", "HSE06-D3(BJ) single points on 3 structures in our DFT code, with a search for lower electronic states (146 atoms): 4,118 s on 32 vCPUs (AMD EPYC).", "r²SCAN+rVV10 force constants by finite differences in our DFT code, 4 runs (144 to 146 atoms): 1,480 to 4,544 s each on 16 vCPUs (AMD EPYC, Intel Xeon).", "r²SCAN+rVV10 force constants by finite differences in our DFT code (2 atoms): 32 s on 8 vCPUs (AMD EPYC)."]}